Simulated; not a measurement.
{"formula": "Ca2As", "space_group": "I4/mmm", "property": "plasma frequency and Fermi velocity", "method": {"name": "r²SCAN+rVV10", "program": "The DFT code and BoltzTraP2 26.3.1", "known_error": "In our tests on 28 metals, its plasma frequencies missed the measured ones by 13% in the median and were mostly too high, most of all in the magnets Fe and FeSn, at 1.7 and 2.6 times the measured."}, "notes": ["BoltzTraP2 interpolated the bands from 759 irreducible k-points. The sums over the Fermi surface are at 300 K, without spin–orbit coupling. The plasma frequency is Drude's, unscreened. All electrons are taken to have one mean free path λ, which isn't calculated. Correlations that make electrons heavier are left out."], "caution": "Some of these results are doubtful; see the notes after them.", "values": {"plasma_frequency_eV": 0.6, "rms_fermi_velocity_1e5_m_per_s": 1.28, "resistivity_times_mean_free_path_1e-16_ohm_m2": 206, "lowest_plasma_frequency_eV": 0.25, "highest_plasma_frequency_eV": 0.71, "resistivity_times_mean_free_path_along_best_axis_1e-16_ohm_m2": 150, "resistivity_times_mean_free_path_along_worst_axis_1e-16_ohm_m2": 785}, "structure": {"cell": {"a": 4.529, "c": 15.754}, "sites": [["Ca", "4c", 0, 0.5, 0], ["Ca", "4e", 0, 0, 0.179], ["As", "4e", 0, 0, 0.3656]], "relaxed_in": "r²SCAN+rVV10", "starting_structure": "a calculated one from the Materials Project"}, "ground_state": {"method": "r²SCAN+rVV10", "program": "dft", "energy_above_hull_meV_per_atom": 47, "magnetic_order": "none"}, "notes_on_the_results": {"notes": ["The plasma frequency is 0.71 eV in the ab plane and 0.25 along c, with a root mean square of 0.60.", "The resistivity times λ is 150 × 10⁻¹⁶ Ω m² in the ab plane and 785 along c, with a harmonic mean of 206.", "In this method it has few carriers, whose number rests on a slight overlap of the bands, so these figures are only rough."]}, "run_times": {"this_property": ["r²SCAN+rVV10 single point with band energies, 2 runs (6 atoms, 288 k-points): 10 s (bands at 60 k-points) and 19 s (bands at 117 k-points) on 4 vCPUs (AMD EPYC).", "r²SCAN+rVV10 single point with band energies, 5 runs (6 atoms, 288 k-points): from 6 s (bands at 320 k-points) to 12 s (bands at 759 k-points) on 16 vCPUs (AMD EPYC), summing to 44 s.", "BoltzTraP2, band interpolation and Boltzmann transport, 4 runs (6 atoms, 3 bands): from 3 s (60 irreducible k-points) to 6 s (759 irreducible k-points) on 4 vCPUs (AMD EPYC), summing to 15 s.", "Together these used 15 vCPU-minutes."]}}